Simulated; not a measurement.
{"material": "amorphous SiO₂/largely crystalline HfO₂ with an oxide layer of 50% Al and 50% Ta", "family": "dipole layers between amorphous silica and largely crystalline hafnia", "design": {"dopant": "Ta", "codopant": "Al", "share": 50}, "added_cations_1e14_per_cm2": {"Al": 3.63, "Ta": 3.63}, "method": "Learned potentials made this structure. NEP89 quenched the two films, and PET-MAD relaxed them, and then, with every mass set to 25 u, melted the middle of the stack at 5000 K, held it at 3200 K for 4.5 ps, cooled it to 1400 K in 9 ps and then to 100 K, and relaxed it. r²SCAN at 500 eV (PAW, Γ point, dipole correction) then relaxed it for up to 12 steps, towards 0.12 eV/Å. Atoms tagged 0 stayed where the potentials put them, and those tagged 2 moved as one body. The undoped stacks' and crystalline oxides' values were calculated beforehand in the DFT code, with the same PAW files. A threshold shift is the vacuum step of a blank, which is the same stack with a layer of HfO₂, less this stack's.", "check_against_measurements": "This method missed its check: for six elements, differences between mean shifts were 0.32 V off, where 0.25 was allowed and predicting no change gives 0.44. That supports a large change's direction, and not its size. The other quantities are unchecked. Measured with Al alone, in other stacks: +40 mV for each 10¹⁴/cm² (Suarez-Segovia et al., IEEE Electron Device Letters), and +0.12 V for 0.56 nm of its oxide (Zheng et al., IEEE Transactions on Electron Devices, 2022).", "limits": "There is no silicon channel, gate metal or fixed charge, and the layer was put at the interface by hand. The potentials have no explicit long-range electrostatics. PET-MAD's energies favour large dipoles more than r²SCAN's do, so it probably exaggerates differences between layers. The slab's free faces can set its gap. The melt's height is fixed by an assumed volume for each oxide, which the added thickness mostly repeats.", "note": "This is one small glass. Its step scatters from glass to glass by 0.6 to 1.2 V, depending on the layer, so only the mean of many is a prediction. A state's shares are as the DFT code divides it among the atoms, and another division would give other shares.", "zero_of_the_shifts": "The blank only adds HfO₂ to HfO₂, which should shift nothing, yet its vacuum step lies 0.26 ± 0.05 V from that of the stack with no layer, for an unknown cause. So the zero of these shifts is unsure by about that much, and those from the blank were mostly more negative than the measured ones.", "threshold_shift_of_all_cells_V": {"mean": 0.101, "standard_error": 0.066, "cells": 125, "mean_from_the_stack_with_no_layer": 0.368}, "r2SCAN": {"vacuum_step_hafnia_less_silica_eV": -2.331, "slab_gap_eV": 3.559, "highest_filled_state_shares": {"Si": 0.03, "O": 0.96, "Hf": 0.0, "Al": 0.01, "Ta": 0.0}, "lowest_empty_state_shares": {"Si": 0.01, "O": 0.38, "Hf": 0.13, "Al": 0.0, "Ta": 0.48}, "threshold_shift_V": 0.31, "largest_force_left_eV_per_angstrom": 0.187, "dopants": {"Al": {"effective_coordination_number": 4.31, "oxygen_bond_angstrom": 1.81, "share_of_its_oxygens_on_Si": 0.44, "share_of_its_oxygens_on_Hf": 0.38}, "Ta": {"effective_coordination_number": 4.7, "oxygen_bond_angstrom": 1.917, "share_of_its_oxygens_on_Si": 0.29, "share_of_its_oxygens_on_Hf": 0.47}}, "Si_O_Si_bridges": 40, "oxygens_on_one_Si": 16, "O_O_bonds": 0}, "structure_from_the_learned_potentials": {"cell_angstrom": [10.5, 10.5, 29.0], "elements": "Si O O Si O O Si O O O O O O O O O O O Si Si O Si O O O O Si Si O O Si O O Si Si O Si O Si Si O O O O Si Si O O O O O O O Si Si O O O Si Si Si O O Si O O O Si O O O Si O Hf Hf O Hf O O O Hf O O Hf O O O O O O Hf Hf Hf O O O O Hf O Hf Hf O O Hf Hf O O Hf O Hf Hf O Hf O Hf O Hf O O O O O Hf O O Hf O O O Hf O O O O O O O O O O O Hf O Hf O O Al O Ta O Al O O Ta O O O O Ta Al O O O O O Al O Ta", "tags": "110110010111001001101111011001000100010100000111100100100011011010001010111222122112212221121211222211121221122221121111221122121121211221221112111111111111111111111111", "positions_angstrom": [[5.573, 9.739, 11.14], [3.481, 6.947, 9.88], [6.627, 9.704, 5.602], [8.492, 3.354, 11.464], [8.762, 8.015, 12.543], [6.718, 4.893, 7.796], [4.509, 2.993, 8.509], [5.878, 2.931, 9.335], [7.6, 8.615, 7.894], [6.468, 5.211, 15.146], [7.626, 4.369, 10.492], [6.788, 9.736, 10.104], [5.556, 5.339, 5.459], [1.045, 4.351, 6.12], [4.356, 10.216, 10.158], [8.348, 3.036, 8.459], [1.243, 9.675, 5.733], [9.284, 5.818, 11.504], [9.904, 7.493, 13.555], [0.204, 8.68, 6.509], [5.001, 8.319, 11.64], [7.242, 1.131, 12.915], [2.577, 9.273, 11.535], [8.774, 0.676, 13.329], [4.457, 6.346, 7.578], [7.449, 2.11, 11.658], [3.45, 7.836, 11.298], [7.862, 9.688, 6.679], [9.864, 2.401, 6.422], [9.868, 2.83, 10.796], [4.021, 10.445, 8.619], [7.293, 3.114, 6.011], [2.915, 6.08, 5.486], [0.894, 3.048, 10.176], [3.371, 5.82, 8.641], [4.822, 3.277, 6.93], [7.117, 3.914, 9.04], [9.124, 8.769, 10.01], [1.555, 5.878, 6.375], [7.98, 6.758, 11.742], [3.652, 4.265, 9.059], [3.831, 10.454, 5.498], [1.917, 5.953, 7.956], [3.85, 1.557, 8.708], [6.113, 4.17, 6.457], [1.639, 0.176, 11.357], [7.243, 7.174, 10.333], [6.185, 8.216, 14.972], [6.083, 0.077, 12.434], [1.891, 1.73, 6.351], [5.171, 9.845, 7.637], [1.271, 4.522, 10.745], [8.015, 0.734, 7.167], [0.844, 2.901, 6.856], [5.699, 9.086, 16.195], [9.223, 9.119, 6.001], [2.683, 10.059, 7.783], [0.941, 3.118, 8.469], [0.176, 8.731, 9.696], [7.654, 8.53, 9.509], [2.395, 0.167, 6.296], [9.821, 7.565, 16.776], [1.047, 0.382, 12.858], [8.362, 2.306, 6.988], [0.627, 10.169, 10.246], [4.749, 7.971, 5.579], [0.517, 7.113, 6.118], [4.431, 6.442, 5.964], [0.83, 7.419, 10.32], [0.293, 8.938, 8.116], [1.81, 1.777, 10.803], [5.069, 9.499, 6.038], [4.535, 10.272, 15.924], [6.176, 1.872, 19.352], [5.808, 1.514, 16.04], [3.661, 8.96, 21.722], [4.778, 7.211, 22.01], [6.144, 0.208, 23.483], [2.391, 6.626, 18.765], [3.66, 5.465, 21.722], [4.776, 0.21, 22.008], [10.124, 5.36, 18.02], [7.342, 3.608, 19.527], [7.442, 8.954, 23.111], [3.661, 1.962, 21.72], [7.729, 5.848, 18.38], [8.912, 5.457, 21.722], [6.188, 1.954, 21.524], [8.586, 0.204, 23.533], [4.731, 5.309, 17.863], [8.728, 0.066, 17.814], [2.193, 8.958, 23.115], [0.97, 5.438, 19.437], [3.337, 3.712, 23.534], [6.783, 10.204, 16.756], [4.865, 3.64, 19.844], [8.586, 3.702, 23.532], [4.776, 3.713, 22.008], [8.591, 7.206, 23.539], [7.438, 1.953, 23.109], [2.873, 0.405, 17.078], [5.13, 8.23, 17.48], [8.788, 3.957, 16.062], [2.191, 1.96, 23.11], [3.465, 6.801, 17.02], [0.895, 3.711, 23.484], [8.913, 8.954, 21.722], [1.185, 9.15, 19.41], [5.388, 7.222, 19.916], [10.03, 7.206, 22.014], [10.026, 3.705, 22.009], [0.942, 8.949, 21.531], [7.441, 5.455, 23.111], [10.371, 0.168, 19.963], [6.23, 9.015, 19.387], [3.342, 7.213, 23.541], [0.831, 1.965, 19.335], [2.391, 8.821, 17.468], [4.582, 1.826, 17.85], [5.033, 0.103, 19.866], [6.189, 8.952, 21.527], [6.149, 7.206, 23.485], [3.565, 3.6, 18.189], [2.526, 4.688, 16.755], [6.145, 3.709, 23.483], [2.19, 5.461, 23.114], [2.272, 0.356, 19.078], [0.938, 1.954, 21.526], [7.106, 2.196, 17.411], [8.784, 3.783, 18.114], [6.189, 5.456, 21.526], [8.051, 8.56, 18.563], [0.939, 5.454, 21.529], [10.157, 3.67, 19.889], [1.942, 2.251, 17.393], [3.337, 0.212, 23.533], [8.91, 1.953, 21.719], [3.746, 2.321, 15.461], [0.899, 7.205, 23.49], [0.895, 0.21, 23.484], [7.481, 0.36, 19.417], [6.11, 5.361, 19.386], [0.06, 9.59, 17.854], [10.027, 0.205, 22.009], [4.098, 6.539, 14.985], [2.235, 4.603, 14.134], [5.768, 6.63, 14.288], [10.323, 7.304, 19.755], [0.7, 8.611, 16.187], [3.169, 6.792, 12.464], [2.468, 6.386, 13.988], [9.198, 6.409, 14.559], [2.143, 3.7, 19.529], [8.183, 4.843, 14.574], [0.745, 6.704, 13.033], [0.591, 2.344, 14.81], [8.62, 3.815, 13.049], [9.335, 0.194, 15.894], [2.15, 3.313, 15.402], [0.526, 6.007, 11.295], [1.489, 10.456, 15.667], [6.909, 6.233, 12.887], [9.717, 1.917, 18.102], [6.628, 1.774, 14.3], [1.842, 7.174, 15.599], [9.074, 7.033, 18.294], [10.446, 8.829, 14.368], [10.379, 0.614, 14.353]]}, "structure_after_r2SCAN": {"cell_angstrom": [10.5, 10.5, 29.0], "elements": "Si O O Si O O Si O O O O O O O O O O O Si Si O Si O O O O Si Si O O Si O O Si Si O Si O Si Si O O O O Si Si O O O O O O O Si Si O O O Si Si Si O O Si O O O Si O O O Si O Hf Hf O Hf O O O Hf O O Hf O O O O O O Hf Hf Hf O O O O Hf O Hf Hf O O Hf Hf O O Hf O Hf Hf O Hf O Hf O Hf O O O O O Hf O O Hf O O O Hf O O O O O O O O O O O Hf O Hf O O Al O Ta O Al O O Ta O O O O Ta Al O O O O O Al O Ta", "tags": "110110010111001001101111011001000100010100000111100100100011011010001010111222122112212221121211222211121221122221121111221122121121211221221112111111111111111111111111", "positions_angstrom": [[5.628, 9.628, 11.139], [3.518, 6.911, 9.862], [6.627, 9.704, 5.602], [8.468, 3.151, 11.374], [8.562, 7.798, 12.416], [6.718, 4.893, 7.796], [4.509, 2.993, 8.509], [5.88, 2.927, 9.321], [7.6, 8.615, 7.894], [6.326, 5.014, 15.03], [7.582, 4.257, 10.533], [6.969, 9.523, 10.261], [5.556, 5.339, 5.459], [1.045, 4.351, 6.12], [4.503, 10.196, 10.12], [8.348, 3.036, 8.459], [1.243, 9.675, 5.733], [9.238, 5.7, 11.365], [9.758, 7.232, 13.347], [0.204, 8.68, 6.509], [4.941, 8.264, 11.637], [7.196, 1.036, 12.87], [2.536, 9.24, 11.285], [8.672, 0.534, 13.405], [4.457, 6.346, 7.578], [7.468, 1.88, 11.534], [3.406, 7.796, 11.24], [7.862, 9.688, 6.679], [9.864, 2.401, 6.422], [9.831, 2.657, 10.688], [4.021, 10.445, 8.619], [7.293, 3.114, 6.011], [2.915, 6.08, 5.486], [0.856, 2.903, 10.12], [3.371, 5.82, 8.641], [4.822, 3.277, 6.93], [7.117, 3.914, 9.04], [9.116, 8.025, 9.811], [1.555, 5.878, 6.375], [7.84, 6.511, 11.591], [3.652, 4.265, 9.059], [3.831, 10.454, 5.498], [1.917, 5.953, 7.956], [3.85, 1.557, 8.708], [6.113, 4.17, 6.457], [1.456, 0.002, 11.266], [7.01, 6.936, 10.227], [6.059, 8.018, 14.746], [6.043, -0.034, 12.468], [1.891, 1.73, 6.351], [5.171, 9.845, 7.637], [1.261, 4.324, 10.778], [8.015, 0.734, 7.167], [0.844, 2.901, 6.856], [5.614, 8.965, 15.93], [9.223, 9.119, 6.001], [2.683, 10.059, 7.783], [0.941, 3.118, 8.469], [0.12, 8.48, 9.648], [7.599, 8.277, 9.462], [2.395, 0.167, 6.296], [9.658, 7.236, 16.551], [1.017, 0.247, 12.821], [8.362, 2.306, 6.988], [0.22, 9.875, 10.464], [4.749, 7.971, 5.579], [0.517, 7.113, 6.118], [4.431, 6.442, 5.964], [0.939, 7.243, 10.246], [0.293, 8.938, 8.116], [1.685, 1.524, 10.629], [5.069, 9.499, 6.038], [4.407, 10.102, 15.642], [6.005, 1.552, 19.101], [5.628, 1.399, 15.815], [3.465, 8.579, 21.434], [4.583, 6.831, 21.723], [5.948, -0.172, 23.195], [2.109, 6.598, 18.736], [3.464, 5.084, 21.435], [4.58, -0.17, 21.72], [9.934, 5.021, 17.786], [7.194, 3.278, 19.399], [7.246, 8.573, 22.824], [3.465, 1.582, 21.433], [7.529, 5.498, 18.114], [8.716, 5.077, 21.435], [5.992, 1.574, 21.237], [8.39, -0.176, 23.246], [4.445, 5.026, 17.663], [8.763, -0.411, 17.772], [1.998, 8.578, 22.828], [0.828, 5.059, 19.14], [3.141, 3.331, 23.247], [6.698, 10.099, 16.453], [4.69, 3.28, 19.557], [8.39, 3.322, 23.245], [4.58, 3.332, 21.721], [8.395, 6.825, 23.252], [7.243, 1.573, 22.821], [2.791, 0.038, 16.971], [5.05, 8.082, 17.227], [8.654, 3.688, 15.859], [1.995, 1.58, 22.823], [3.309, 6.584, 16.794], [0.699, 3.33, 23.197], [8.717, 8.573, 21.434], [1.25, 8.525, 19.194], [5.198, 6.866, 19.623], [9.834, 6.825, 21.726], [9.83, 3.325, 21.722], [0.746, 8.568, 21.244], [7.245, 5.074, 22.824], [10.053, -0.147, 19.655], [6.058, 8.673, 19.106], [3.147, 6.832, 23.254], [0.638, 1.557, 19.071], [2.374, 8.493, 17.188], [4.383, 1.397, 17.678], [4.858, -0.269, 19.608], [5.994, 8.571, 21.24], [5.953, 6.825, 23.197], [3.404, 3.227, 17.93], [2.126, 4.472, 16.731], [5.949, 3.328, 23.195], [1.995, 5.08, 22.827], [2.078, -0.084, 18.93], [0.742, 1.574, 21.239], [6.75, 2.241, 17.2], [8.574, 3.439, 17.908], [5.993, 5.075, 21.239], [7.916, 8.188, 18.368], [0.743, 5.074, 21.241], [10.001, 3.301, 19.606], [1.805, 1.87, 17.223], [3.141, -0.169, 23.245], [8.715, 1.572, 21.431], [3.683, 2.44, 15.456], [0.704, 6.824, 23.202], [0.699, -0.17, 23.196], [7.278, 0.032, 19.088], [5.924, 5.009, 19.117], [0.062, 9.088, 17.767], [9.831, -0.176, 21.722], [3.977, 6.305, 14.891], [2.081, 4.42, 13.989], [5.658, 6.411, 14.147], [10.097, 6.884, 19.537], [0.496, 8.342, 15.976], [3.095, 6.801, 12.44], [2.293, 6.204, 13.833], [9.086, 6.146, 14.372], [2.006, 3.362, 19.296], [8.03, 4.614, 14.415], [0.642, 6.468, 12.88], [0.438, 2.11, 14.768], [8.632, 3.606, 12.931], [9.43, -0.437, 15.833], [1.954, 3.18, 15.29], [0.477, 5.83, 11.166], [1.424, 10.181, 15.521], [6.795, 5.942, 12.752], [9.507, 1.568, 17.812], [6.547, 1.839, 14.145], [1.668, 6.889, 15.412], [8.915, 6.65, 18.058], [10.373, 8.559, 14.112], [10.335, 0.361, 14.291]]}, "run_times": ["melt and quench of 2 cells with the learned potential PET-MAD, 64 runs (168 atoms): 2,241 to 5,120 s each on 4 vCPUs (AMD EPYC, Intel Xeon).", "r²SCAN relaxation, 128 runs (168 atoms): 85 to 1,260 s each on 16 vCPUs (AMD EPYC, Intel Xeon).", "HSE06 single point, 3 runs (168 atoms): 426 to 1,190 s each on 16 vCPUs (AMD EPYC, Intel Xeon)."]}